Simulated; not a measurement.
{"fragment": "CH3", "formula": "CH3", "face": "TiN(100)", "about": "Part of a network of reactions for the thermal atomic layer deposition of TiN on itself. The slab was cut from the crystal at rev-vdW-DF2's lattice (a = 4.230 Å), and is 6.4 Å thick, with its lowest 50% of atoms held and N and Ti outermost. In rev-vdW-DF2 it had the lowest surface energy of 6 endings with the film's own formula, of 6 low-index faces that aren't polar, each in its smallest cell. In rev-vdW-DF2's tests of this slab with Cl, CO and an adatom, a finer k-mesh than the energies' moved an energy of adsorption by up to 0.03 eV (1.4%), a wider cell (where the site was the same) by 0.010 eV (0.5%), and more held layers by 0.12 eV (6.2%), where the percentages are of those energies' mean size. Its low work function can bring the program's warning of density in the vacuum, but 7.5 Å more vacuum moved the energies of NH₃, NH₂ and Br by under 0.001 eV (0.1% of their binding). Vibrations are taken on a rigid slab, so by the reduced mass the stretch of a bond to one of its N, other than H's, can be a quarter or more too low.", "method": "Plane-wave PAW DFT. rev-vdW-DF2 made the structures and vibrations, from starts that learned potentials proposed, and r²SCAN+rVV10, optB88-vdW and RPBE are single points on those structures. optB88-vdW is close kin to rev-vdW-DF2, so their agreement shows little, and RPBE has no dispersion, so it binds large fragments too weakly. A star marks what is adsorbed. Each fragment is alone in its cell on a clean face, where a film that grows is crowded and rough. Energies are electronic, with no zero-point energy unless they say so. The slab is Ti48N48, with its lowest 48 atoms held, in a cell of 1.07 nm² by 22.5 Å, with a dipole correction. Its k-mesh is 2×2 shifted for structures and 3×3 for energies, which are extrapolated from a Gaussian smearing of 0.2 eV. Each energy had a search for lower electronic states. rev-vdW-DF2's also tested for a magnet, and the other methods have spin only where it found one. Free molecules and solids were relaxed in rev-vdW-DF2 too, in cells and meshes of their own, and each method has one cutoff for them and the slab. Atoms count as bonded within 1.22 times the sum of their covalent radii plus 0.1 Å, and hollows of different stacking aren't told apart. Wavenumbers are with the slab held still, so by the reduced mass the stretch of a bond to one of its atoms is too low, by up to about half where that atom is much the lighter.", "search": "The learned potential PET-MAD relaxed 32 starts, which were made by docking it at random sites. It then tried 16 changes to the lowest. Another learned potential relaxed 96 more starts. DFT relaxed 2 of the proposed structures.", "known_errors": ["Against 9 binding energies of H, O and small molecules on Ru, Rh and Ir, derived from measurements, the mean absolute error was 0.33 eV (29% of the mean size) in rev-vdW-DF2, 0.49 (43%) in r²SCAN+rVV10, 0.33 (29%) in optB88-vdW and 0.29 (25%) in RPBE. In rev-vdW-DF2, all of them were too strong. RPBE's error is mostly that of NH₃ and two alkanes, which it binds too weakly or not at all. In rev-vdW-DF2, 7 differences between them of over 0.2 eV (0.61 on average) were 25% off, and 100% had the right sign. So rev-vdW-DF2 missed our pass mark (0.2 eV and 25%, with differences under 50% off and 85% right in sign). Trends between faces are barely tested. No measured case had a halogen, a precursor or a large ligand, or was on Mo or a compound.", "A random 75 early fragments were searched again, about three times as hard and from another seed. In rev-vdW-DF2 that found a state over 0.1 eV lower (3% of a mean formation energy) in 6 of them, by at most 0.8 eV. The larger ones among them had had about 50 to 65 starts on PET-MAD, where later ones have 112."], "adsorption_energy_eV": {"reaction": "CH3(g) → CH3*", "unpaired_electrons_in_the_gas": 1, "rev-vdW-DF2": -1.82, "r²SCAN+rVV10": -1.85, "optB88-vdW": -1.88, "RPBE": -1.46, "range": "0.42 eV, 24% of their mean size (0.06 eV without RPBE)", "signs": "agree"}, "formation_energy_eV": {"reaction": "CH4(g) → CH3* + 0.5 H2(g)", "rev-vdW-DF2": 0.64, "r²SCAN+rVV10": 0.49, "optB88-vdW": 0.53, "RPBE": 0.91, "range": "0.42 eV, 65% of their mean size (0.15 eV without RPBE)", "signs": "agree"}, "desorption": {"about": "Whole, by detailed balance with an ideal gas, assuming that every collision sticks with no barrier, on 15 sites a nm². It may react sooner. The adsorbate's atoms vibrate harmonically on a rigid slab, with imaginary modes and those under 50 cm⁻¹ raised to that, which understates the entropy of what is loosely bound.", "°C": [200, 300, 400], "rev-vdW-DF2_zero_point_change_on_adsorbing_eV": 0.11, "free_energy_of_adsorption_at_10_Pa_eV": {"rev-vdW-DF2": [-0.68, -0.46, -0.24], "r²SCAN+rVV10": [-0.71, -0.49, -0.27], "optB88-vdW": [-0.74, -0.52, -0.3], "RPBE": [-0.32, -0.1, 0.12]}, "log10_rate_constant_per_s": {"rev-vdW-DF2": [-2.9, 0.2, 2.4], "r²SCAN+rVV10": [-3.3, -0.1, 2.2], "optB88-vdW": [-3.5, -0.3, 2.0], "RPBE": [0.9, 3.4, 5.2], "range": [4.4, 3.7, 3.2], "range_without_RPBE": [0.6, 0.5, 0.4]}}, "in_rev-vdW-DF2": {"bonded": "C to 1 Ti", "bonds_to_the_slab_Å": {"C1–Ti(s)": [2.18]}, "own_bonds_Å": {"C1–H2": 1.1, "C1–H3": 1.1, "C1–H4": 1.1}, "bader_charge_e": -0.53, "bader_charges_e": {"C1": -0.4, "H2": -0.04, "H3": -0.04, "H4": -0.04}, "work_function_eV": {"clean": 3.17, "with_it": 3.66}, "d_band_centre_of_the_bonded_atoms_when_clean_eV": 0.79, "largest_move_of_a_slab_atom_Å": 0.27, "wavenumbers_cm-1": "21 121 130 405 528 530 1099 1379 1390 2895 2971 2974", "poses_and_their_eV_above_it_on_the_structures_mesh": [["C to 1 Ti", 0.0], ["C to 1 N", 1.04]], "structure_Å": "C1 0.00 0.00 2.29; H2 0.29 0.99 2.68; H3 -0.99 -0.25 2.72; H4 0.72 -0.74 2.68; Ti(s) -0.05 -0.01 0.12"}, "run_times": ["a search for a fragment's poses with the learned potential PET-MAD (100 atoms): 107 s on 16 vCPUs (Intel Xeon).", "relaxations with a learned potential, and not DFT (100 atoms): 6 s on one shared H100.", "rev-vdW-DF2 relaxation of a slab, 3 runs (96 to 100 atoms): 72 to 164 s each on 16 vCPUs (AMD EPYC, Intel Xeon).", "rev-vdW-DF2 single point on a slab, with a search for lower electronic states, 3 runs (96 to 100 atoms): 50 to 317 s each on 16 vCPUs (AMD EPYC, Intel Xeon).", "r²SCAN+rVV10 single point on a slab, with a search for lower electronic states, 2 runs (96 to 100 atoms): 131 to 467 s each on 16 vCPUs (AMD EPYC, Intel Xeon).", "optB88-vdW single point on a slab, with a search for lower electronic states, 2 runs (96 to 100 atoms): 73 to 105 s each on 16 vCPUs (AMD EPYC, Intel Xeon).", "RPBE single point on a slab, with a search for lower electronic states, 2 runs (96 to 100 atoms): 47 to 60 s each on 16 vCPUs (Intel Xeon).", "rev-vdW-DF2 force constants of an adsorbate by finite differences in the DFT code (100 atoms): 724 s on 16 vCPUs (Intel Xeon)."]}